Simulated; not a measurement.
{"formula": "MgVCoRu", "space_group": "F-43m", "property": "plasma frequency and Fermi velocity", "method": {"name": "r²SCAN", "program": "The DFT code and BoltzTraP2 26.3.1", "known_error": "In our tests on 28 metals, its plasma frequencies missed the measured ones by 13% in the median and were mostly too high, most of all in the magnets Fe and FeSn, at 1.7 and 2.6 times the measured."}, "notes": ["BoltzTraP2 interpolated the bands from 189 irreducible k-points. The sums over the Fermi surface are at 300 K, without spin–orbit coupling. The plasma frequency is Drude's, unscreened. All electrons are taken to have one mean free path λ, which isn't calculated. Correlations that make electrons heavier are left out.", "These are the figures of the magnetic order that is given, and can change much with that order.", "The remaining notes are on the crystal's structure and ground state.", "r²SCAN puts the magnetic metals Cr, Fe and Co too low in energy beside many of their compounds, so one that has been made can seem unstable, most of all where that element is among its competing phases.", "r²SCAN can give a metal moments that are too large, or that the real one lacks, and can choose the wrong order."], "values": {"plasma_frequency_eV": 1.93, "rms_fermi_velocity_1e5_m_per_s": 3.24, "resistivity_times_mean_free_path_1e-16_ohm_m2": 44.1}, "structure": {"cell": {"a": 5.919}, "sites": [["Mg", "4a", 0, 0, 0], ["V", "4b", 0.5, 0.5, 0.5], ["Co", "4c", 0.25, 0.25, 0.25], ["Ru", "4d", 0.75, 0.75, 0.75]], "relaxed_in": "r²SCAN", "starting_structure": "a calculated one from the Alexandria database"}, "ground_state": {"method": "r²SCAN", "program": "dft", "energy_above_hull_meV_per_atom": 104, "magnetic_order": "antiferromagnetic"}, "notes_on_the_results": {"notes": ["On their own k-mesh, these sums have 0.18 states per eV and atom at the Fermi level."]}, "run_times": {"this_property": ["r²SCAN single point with band energies, 3 runs (8 atoms, 2,048 k-points, spin-polarised): from 49 s (bands at 84 k-points) to 93 s (bands at 320 k-points) on 16 vCPUs (Intel Xeon), summing to 3.2 min.", "BoltzTraP2, band interpolation and Boltzmann transport, 2 runs (8 atoms, 16 bands): 4 s (84 irreducible k-points) and 4 s (189 irreducible k-points) on 4 vCPUs (AMD EPYC).", "Together these used 51 vCPU-minutes."]}}